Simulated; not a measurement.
{"title": "Surface group's replacement, on α-cristobalite SiO₂(101) with 4.9 single silanols per nm²: AcOH replaces a surface OH with OAc, releasing H₂O", "sort": "surface group's replacement", "process": "Steps of this sort occur in a surface's treatment before or during atomic layer deposition. These molecules and this surface are one of many combinations that were calculated for comparison, and need not be a working process.", "equation": "OH* + AcOH → OAc* + H₂O", "notation": "A star marks what is bound to the surface.", "surface": "α-cristobalite SiO₂(101) with 4.9 single silanols per nm²", "molecules": ["AcOH, acetic acid", "H₂O, water"], "series": [{"series": "on several surfaces: AcOH replaces a surface OH with OAc, releasing H₂O", "what_changes": "the surface", "here": "α-cristobalite SiO₂(101) with 4.9 single silanols per nm²"}, {"series": "on α-cristobalite SiO₂(101) with 4.9 single silanols per nm²: HY replaces a surface OH with Y, releasing H₂O", "what_changes": "the molecule HY", "here": "AcOH"}], "method": {"slab": "The slab was cut from the bulk crystal, with two sheets of tetrahedra. Its lowest layers are held at the bulk's places, and their cut bonds are capped with H. Its top was annealed with the learned potential PET-MAD-S 1.6, and r²SCAN+rVV10 then chose among several forms. The cell has r²SCAN+rVV10's own lattice constants. For this record DFT relaxed all but the 40 held atoms of the slab's 112 (Si₃₂H₁₆O₆₄), in a periodic cell of 12.86 by 12.86 Å at 99° (1.63 nm²) that is 25 Å high. Any DFT that went into making the slab beforehand, as for its lattice constants, was done in our DFT code, another plane-wave PAW code.", "dft": "Plane-wave PAW DFT in VASP 6.6.1, with a cutoff of 500 eV, the Γ point alone, Gaussian smearing of 0.01 eV and a dipole correction. Each gas is one molecule in a box, at the same cutoff. The PAW datasets are VASP's C_GW_new, H_GW, O_GW_new and Si, whose projectors are applied in real space on slabs. Structures were converged on r²SCAN+rVV10's own forces, to 0.03 eV/Å unless a doubt says otherwise, by our optimiser, in which a learned potential only chooses the next point. Each energy is then a single point from a fresh start, with its total moment held at a whole number. Where a closed shell on a slab had orbitals that polarise easily, or a narrow gap, a start with opposed moments was tried too, and a triplet if that won, if the gap was narrow or, in r²SCAN+rVV10, if one atom had filled and empty levels close together. A molecule with a small gap was tried at other total moments. Other methods began from r²SCAN+rVV10's moments, and on a slab kept an open shell's total. The lowest state is given, and that search can miss a lower one. The values in HSE06-D3(BJ), rev-vdW-DF2 and RPBE are such single points on r²SCAN+rVV10's structures, and not those methods' own minima or saddles. RPBE has no dispersion term, so can put a state that dispersion binds, as it does a large adsorbed molecule, far too high. The values on a finer k-mesh are single points on the same structures. Short launches in RPBE start each run, seed its spins, and print the charges of r²SCAN+rVV10's orbitals, which they then hold still. Their energies and forces, of which VASP can warn, aren't used.", "search": "Paths were searched with the potential PET-MAD (PET-MAD-S 1.6, learned from r²SCAN without spin), with D3(BJ) added. From 4 choices of reacting atoms it relaxed 224 poses with the bonds half made, tried to climb from 35 of them to saddles, and drove the bonds from 20 other starts, and found 33 paths, repeats included. The choices were of these sorts: in place of an OH bonded to one Si, with the molecule's hydrogen going straight to the OH; in place of an OH bonded to one Si, with the acid's other oxygen binding. A second learned potential made 174 further searches for saddles and relaxed 200 poses of the adsorbed gas. The path that is given began as the second potential's proposal. 9 of the lowest paths were then tried in DFT. The record gives one that runs downhill from the gas if there is one, and otherwise the lowest, preferring those without side reactions. Each saddle has a negative curvature in DFT, and was followed down on both sides. A lower path, or another reaction altogether, may exist. Any barrier between the gas and the path's start wasn't searched for in DFT.", "clusters": "A value “on a cluster” is the slab's in HSE06-D3(BJ), plus the named method's less HSE06-D3(BJ)'s on C2H8O6Si, which is cut from each structure around the reacting atoms, with H on its 3 cut bonds. A gas is its own cluster. Those runs are PySCF's, all-electron and scalar-relativistic (X2C), with density fitting and no counterpoise correction. The functionals are in x2c-TZVPPall with added diffuse functions, and the VV10 and rVV10 terms are evaluated on densities that were converged without them. CCSD(T) is on restricted Hartree–Fock orbitals in x2c-TZVPPall, with a frozen core, and without the empty natural orbitals that MP2 and HSE06 hardly fill. MP2 adds those orbitals and the step to x2c-QZVPPall with diffuse functions, without extrapolating. Whatever the cluster leaves out, such as most of a molecule's binding by dispersion, stays the hybrid's. As a test of the cut, the change from r²SCAN+rVV10 to HSE06-D3(BJ) in the barrier differs by 0.03 eV between cluster and slab, or 2% of that value. In six other cases, ωB97M-V's values on a cluster lay a mean 0.07 eV (6%) from its values on the whole slab in our DFT code, mostly binding more, and 0.19 eV (25%) for one adsorption.", "zero_point_terms": "They are harmonic, from the vibrations of 14 atoms at and around the reacting bonds, with all the others held. Each is for r²SCAN+rVV10's own states, and needn't suit a method whose value is between others. DFT's are from central differences of 0.03 Å, which soften the turning of an X–H, so that a free H₂'s or HF's reads up to about 200i cm⁻¹. "}, "known_errors": ["This sort of step hasn't been checked against measurements. Where 17 of our saddles' energies from the gas were set against experiments, mostly for small molecules on silicon and metals, r²SCAN+rVV10 was off by 0.38 eV on average (70% of their mean size), and too low in 16. On the same structures the error was 0.30 eV (55%) in rev-vdW-DF2, 0.28 eV (51%) in RPBE. These checks, and any counts of repeated searches, are from calculations in our DFT code, another code. On our DFT code's structures for 81 cases, VASP's barriers and energies differed from that code's by a mean 0.016 eV in r²SCAN+rVV10 (1.4% of their mean size), by 0.009 eV or less in HSE06-D3(BJ) and RPBE (under 1%), and by 0.031 eV in rev-vdW-DF2 (3%). In the 38 quickest of 64 cases that were repeated whole, r²SCAN+rVV10's values differed by a median 0.013 eV (1%). But three of those searches ended with another path or site, and had values up to fourfold, or 1.5 eV, apart.", "In 97 random steps of this kind, searched with one potential, a second search with twice the tries found a path more than 0.1 eV lower, or one with no barrier, in 16, where barriers averaged 0.9 eV. Three slower ones hadn't ended, and neither search can find a mechanism that wasn't among its routes.", "In our DFT code, a finer k-mesh moved barriers and reaction energies by under 0.01 eV on average (under 1%), and by 0.17 eV at most.", "Energies are electronic ones, extrapolated to no smearing, with no zero-point, thermal or entropy terms and no spin–orbit coupling. They hold for this slab and coverage, and the slab's size wasn't varied for this case."], "reacting_bonds": {"site_and_mechanism": "in place of an OH bonded to one Si, with the acid's other oxygen binding", "bonds_to_form": ["H120–O105", "Si81–O115"], "bonds_to_break": ["O116–H120", "Si81–O105"]}, "outcome": "One saddle was found on the path.", "values": [{"quantity": "barrier", "definition": "The energy of the saddle less that of the adsorbed complex. The path itself starts 0.37 eV above the latter, and no barrier between those two was calculated.", "eV": {"r²SCAN+rVV10": 1.19, "CCSD(T) on a cluster": 1.25, "HSE06-D3(BJ)": 1.27, "rev-vdW-DF2": 1.24, "RPBE": 1.48, "ωB97M-V on a cluster": 1.19, "r²SCAN+rVV10 on a finer k-mesh": 1.19}, "agreement": "The slab's 3 methods with dispersion span 0.08 eV, or 7% of r²SCAN+rVV10's value.", "zero_point_term_to_add_eV": {"r²SCAN+rVV10": -0.01}}, {"quantity": "saddle's energy from the gas", "definition": "The energy of the saddle less that of the reactants apart. It's negative where the saddle lies below the gas's level.", "eV": {"r²SCAN+rVV10": 0.21, "CCSD(T) on a cluster": 0.31, "HSE06-D3(BJ)": 0.32, "rev-vdW-DF2": 0.33, "RPBE": 1.18, "ωB97M-V on a cluster": 0.25, "r²SCAN+rVV10 on a finer k-mesh": 0.22}, "agreement": "The slab's 3 methods with dispersion agree on the sign, and span 0.12 eV, or 57% of r²SCAN+rVV10's value. RPBE, without dispersion, has the same sign as r²SCAN+rVV10.", "zero_point_term_to_add_eV": {"r²SCAN+rVV10": 0.03}}, {"quantity": "reverse barrier", "definition": "The energy of the saddle less that of the path's end.", "eV": {"r²SCAN+rVV10": 0.72, "CCSD(T) on a cluster": 0.84, "HSE06-D3(BJ)": 0.8, "rev-vdW-DF2": 0.73, "RPBE": 1.04, "ωB97M-V on a cluster": 0.76, "r²SCAN+rVV10 on a finer k-mesh": 0.72}, "agreement": "The slab's 3 methods with dispersion span 0.08 eV, or 11% of r²SCAN+rVV10's value.", "zero_point_term_to_add_eV": {"r²SCAN+rVV10": 0.02}}, {"quantity": "adsorption energy", "definition": "The energy of the adsorbed complex less that of the reactants apart. It's negative where the gas binds, before it reacts. Only places near the reacting sites were searched.", "eV": {"r²SCAN+rVV10": -0.98, "CCSD(T) on a cluster": -0.94, "HSE06-D3(BJ)": -0.95, "rev-vdW-DF2": -0.91, "RPBE": -0.3, "ωB97M-V on a cluster": -0.94, "r²SCAN+rVV10 on a finer k-mesh": -0.98}, "agreement": "The slab's 3 methods with dispersion agree on the sign, and span 0.07 eV, or 7% of r²SCAN+rVV10's value. RPBE, without dispersion, has the same sign as r²SCAN+rVV10.", "zero_point_term_to_add_eV": {"r²SCAN+rVV10": 0.04}}, {"quantity": "reaction energy", "definition": "The energy of the products apart less that of the reactants apart. It's negative where the step releases energy. The surface after was relaxed from this path's end, and may not be in its lowest form.", "eV": {"r²SCAN+rVV10": -0.01, "CCSD(T) on a cluster": -0.08, "HSE06-D3(BJ)": -0.05, "rev-vdW-DF2": 0.02, "RPBE": 0.25, "ωB97M-V on a cluster": -0.05, "r²SCAN+rVV10 on a finer k-mesh": -0.01}, "agreement": "The slab's 3 methods with dispersion lie on both sides of zero, and span 0.07 eV.", "zero_point_term_to_add_eV": {"r²SCAN+rVV10": -0.06}}, {"quantity": "reaction energy before anything leaves", "definition": "The energy of the path's end less that of the reactants apart.", "eV": {"r²SCAN+rVV10": -0.51, "CCSD(T) on a cluster": -0.53, "HSE06-D3(BJ)": -0.47, "rev-vdW-DF2": -0.4, "RPBE": 0.14, "ωB97M-V on a cluster": -0.51, "r²SCAN+rVV10 on a finer k-mesh": -0.51}, "agreement": "The slab's 3 methods with dispersion agree on the sign, and span 0.11 eV, or 22% of r²SCAN+rVV10's value. RPBE, without dispersion, has the opposite sign to r²SCAN+rVV10.", "zero_point_term_to_add_eV": {"r²SCAN+rVV10": 0.01}}, {"quantity": "desorption energy of what leaves", "definition": "The energy of the products apart less that of the path's end. It includes the surface's relaxation afterwards, and no barrier to it was searched for.", "eV": {"r²SCAN+rVV10": 0.5, "CCSD(T) on a cluster": 0.45, "HSE06-D3(BJ)": 0.43, "rev-vdW-DF2": 0.42, "RPBE": 0.11, "ωB97M-V on a cluster": 0.46, "r²SCAN+rVV10 on a finer k-mesh": 0.5}, "agreement": "The slab's 3 methods with dispersion agree on the sign, and span 0.08 eV, or 16% of r²SCAN+rVV10's value. RPBE, without dispersion, has the same sign as r²SCAN+rVV10.", "zero_point_term_to_add_eV": {"r²SCAN+rVV10": -0.08}}], "rate_constants": {"about": "log₁₀ of rates in s⁻¹ over one saddle at one site, by harmonic transition-state theory. Each takes its method's energies, and r²SCAN+rVV10's quantum vibrations of the atoms that the zero-point terms cover, with those under 50 cm⁻¹ raised to that. The spread is that of the methods with dispersion. It isn't the whole error, since tunnelling, other paths, anharmonic motion and the other atoms' entropy are left out. None is given where a barrier is too low for the theory, or from a molecule that the method binds by under 3kT. They haven't been checked against measurements, and aren't rates of growth or etching.", "tables": [{"of": "From the gas over the saddle. It's for a free site and an ideal gas at 1 Torr, and holds while adsorbed molecules mostly desorb again. None is given where they would mostly fill the site.", "rates": [{"celsius": 100, "log10_per_second": {"r²SCAN+rVV10": null, "CCSD(T) on a cluster": -4.8, "HSE06-D3(BJ)": -5.0, "rev-vdW-DF2": -5.1, "RPBE": -16.5, "ωB97M-V on a cluster": -4.0}}, {"celsius": 200, "log10_per_second": {"r²SCAN+rVV10": -2.7, "CCSD(T) on a cluster": -3.7, "HSE06-D3(BJ)": -3.9, "rev-vdW-DF2": -4.0, "RPBE": -13.0, "ωB97M-V on a cluster": -3.1}, "spread_in_decades": 1.3}, {"celsius": 300, "log10_per_second": {"r²SCAN+rVV10": -2.2, "CCSD(T) on a cluster": -3.0, "HSE06-D3(BJ)": -3.1, "rev-vdW-DF2": -3.2, "RPBE": -10.6, "ωB97M-V on a cluster": -2.5}, "spread_in_decades": 1.0}, {"celsius": 400, "log10_per_second": {"r²SCAN+rVV10": -1.8, "CCSD(T) on a cluster": -2.5, "HSE06-D3(BJ)": -2.6, "rev-vdW-DF2": -2.6, "RPBE": -9.0, "ωB97M-V on a cluster": -2.0}, "spread_in_decades": 0.8}]}, {"of": "From the adsorbed complex over the saddle. The molecule can desorb instead, so this doesn't rank gases by how readily they react.", "rates": [{"celsius": 100, "log10_per_second": {"r²SCAN+rVV10": -3.8, "CCSD(T) on a cluster": -4.6, "HSE06-D3(BJ)": -4.9, "rev-vdW-DF2": -4.5, "RPBE": -7.7, "ωB97M-V on a cluster": -3.8}, "spread_in_decades": 1.1}, {"celsius": 200, "log10_per_second": {"r²SCAN+rVV10": -0.4, "CCSD(T) on a cluster": -1.0, "HSE06-D3(BJ)": -1.3, "rev-vdW-DF2": -0.9, "RPBE": -3.5, "ωB97M-V on a cluster": -0.4}, "spread_in_decades": 0.9}, {"celsius": 300, "log10_per_second": {"r²SCAN+rVV10": 1.8, "CCSD(T) on a cluster": 1.3, "HSE06-D3(BJ)": 1.1, "rev-vdW-DF2": 1.4, "RPBE": -0.7, "ωB97M-V on a cluster": 1.8}, "spread_in_decades": 0.7}, {"celsius": 400, "log10_per_second": {"r²SCAN+rVV10": 3.4, "CCSD(T) on a cluster": 2.9, "HSE06-D3(BJ)": 2.8, "rev-vdW-DF2": 3.0, "RPBE": 1.2, "ωB97M-V on a cluster": 3.4}, "spread_in_decades": 0.6}]}, {"of": "Backwards from the path's end over the saddle. The molecule can desorb instead, so this doesn't rank gases by how readily they react.", "rates": [{"celsius": 100, "log10_per_second": {"r²SCAN+rVV10": 1.9, "CCSD(T) on a cluster": 0.3, "HSE06-D3(BJ)": 0.9, "rev-vdW-DF2": 1.8, "RPBE": null, "ωB97M-V on a cluster": 1.4}, "spread_in_decades": 1.6}, {"celsius": 200, "log10_per_second": {"r²SCAN+rVV10": 4.0, "CCSD(T) on a cluster": 2.7, "HSE06-D3(BJ)": 3.1, "rev-vdW-DF2": 3.9, "RPBE": null, "ωB97M-V on a cluster": 3.5}, "spread_in_decades": 1.3}, {"celsius": 300, "log10_per_second": {"r²SCAN+rVV10": 5.3, "CCSD(T) on a cluster": 4.3, "HSE06-D3(BJ)": 4.6, "rev-vdW-DF2": 5.2, "RPBE": null, "ωB97M-V on a cluster": 5.0}, "spread_in_decades": 1.0}, {"celsius": 400, "log10_per_second": {"r²SCAN+rVV10": 6.2, "CCSD(T) on a cluster": 5.4, "HSE06-D3(BJ)": 5.7, "rev-vdW-DF2": 6.2, "RPBE": null, "ωB97M-V on a cluster": 5.9}, "spread_in_decades": 0.8}]}]}, "notes": ["A separate search over sites and conformers found no product of this equation alone that lies more than 0.05 eV below this path's.", "HSE06-D3(BJ)'s exact exchange is on VASP's coarser grid (PRECFOCK = Fast). "], "states": {"about": "All of these are r²SCAN+rVV10's, unless a key names another method. An atom's number is its place in the cell, and a bonded neighbour is any atom within about 1.3 times the sum of the covalent radii, which at a saddle can be a mere contact. Energies count from the surface before the step, with any arriving gas far away. An imaginary wavenumber is from DFT's curvature along a direction that the optimiser's model gave, so its size is roughly a lower limit. Stiff vibrations are the harmonic ones above 1300 cm⁻¹, of the atoms around the reacting bonds alone. A slab's gap and edges are those of the whole thin slab at its k-points, surface states and underside included, so they aren't the material's own. Where a molecule has no bound empty level, its LUMO is a state of its box. The dipole is the whole cell's, and is positive where its positive end is on top. Bader's charges are from VASP's smooth valence density, in basins that critic2 found, and in tests lay up to 0.23 e from those of our DFT code (about 6% of Si's, and 10% of H's). ", "in_order": [{"state": "the surface before the step", "is": "a minimum", "lengths_Å": {"Si81–O105": 1.63}, "stiff_vibrations_per_cm": [3772], "bonded_neighbours_Å": {"Si81": "O85 1.62, O78 1.62, O57 1.62, O105 1.63", "O105": "H109 0.96, Si81 1.63"}, "bader_charges_e": {"Si81": 3.24, "O105": -1.47}, "gap_eV": {"r²SCAN+rVV10": 6.71, "HSE06-D3(BJ)": 7.75}, "band_edges_from_the_vacuum_eV": {"r²SCAN+rVV10": {"highest_filled": -8.31, "lowest_empty": -1.59}, "HSE06-D3(BJ)": {"highest_filled": -9.19, "lowest_empty": -1.44}}, "dipole_e_Å": -0.1}, {"state": "the arriving gas", "is": "a molecule of C₂H₄O₂", "lengths_Å": {"O116–H120": 0.97}, "bonded_neighbours_Å": {"O115": "C114 1.20", "O116": "H120 0.97, C114 1.36", "H120": "O116 0.97"}, "bader_charges_e": {"O115": -1.21, "O116": -1.2, "H120": 0.65}, "homo_lumo_gap_eV": {"r²SCAN+rVV10": 6.02, "HSE06-D3(BJ)": 7.21}}, {"state": "the adsorbed complex", "is": "a minimum off the path, the lowest that was found with the gas whole, which may lie at another site", "energy_eV": -0.98, "lengths_Å": {"O116–H120": 1.0, "H120–O98": 1.67, "O115–H104": 1.68}, "bonded_neighbours_Å": {"O98": "H102 0.97, Si74 1.64", "H104": "O100 0.99", "O115": "C114 1.23", "O116": "H120 1.00, C114 1.31", "H120": "O116 1.00"}, "bader_charges_e": {"O98": -1.49, "H104": 0.7, "O115": -1.25, "O116": -1.25, "H120": 0.7, "sum over the atoms from the gas": 0.02}, "gap_eV": {"r²SCAN+rVV10": 6.17, "HSE06-D3(BJ)": 7.43}, "dipole_e_Å": 0.09}, {"state": "the path's start", "is": "a minimum", "energy_eV": -0.61, "lengths_Å": {"H120–O105": 1.9, "Si81–O115": 3.21, "O116–H120": 0.99, "Si81–O105": 1.64}}, {"state": "the saddle", "is": "a saddle", "energy_eV": 0.21, "lengths_Å": {"H120–O105": 0.96, "Si81–O115": 1.72, "O116–H120": 2.33, "Si81–O105": 2.28}, "angles_deg": {"O116–H120–O105": 112, "Si81–O105–H120": 122, "O105–Si81–O115": 76}, "bonded_neighbours_Å": {"Si81": "O78 1.61, O85 1.63, O57 1.64, O115 1.72, O105 2.28", "O105": "H120 0.96, H109 0.98, Si81 2.28", "O115": "C114 1.32, Si81 1.72", "O116": "C114 1.23", "H120": "O105 0.96"}, "bader_charges_e": {"Si81": 3.24, "O105": -1.34, "O115": -1.37, "O116": -1.25, "H120": 0.65}, "gap_eV": {"r²SCAN+rVV10": 5.91, "HSE06-D3(BJ)": 7.28}, "dipole_e_Å": 0.38}, {"state": "the path's end", "is": "a minimum", "energy_eV": -0.51, "lengths_Å": {"H120–O105": 0.96, "Si81–O115": 1.65, "O116–H120": 3.14, "Si81–O105": 4.36}, "bonded_neighbours_Å": {"Si81": "O78 1.61, O85 1.61, O57 1.61, O115 1.65", "O105": "H120 0.96, H109 0.97", "O115": "C114 1.34, Si81 1.65", "O116": "C114 1.22", "H120": "O105 0.96"}, "bader_charges_e": {"Si81": 3.25, "O105": -1.27, "O115": -1.4, "O116": -1.25, "H120": 0.63}, "gap_eV": {"r²SCAN+rVV10": 5.53, "HSE06-D3(BJ)": 6.96}, "dipole_e_Å": -0.06}, {"state": "the surface after the step", "is": "a minimum", "lengths_Å": {"Si81–O115": 1.66}, "stiff_vibrations_per_cm": [1388, 1452, 1456, 1718, 3035, 3105, 3166], "bonded_neighbours_Å": {"Si81": "O85 1.60, O78 1.60, O57 1.61, O115 1.66", "O115": "C114 1.34, Si81 1.66", "O116": "C114 1.22"}, "bader_charges_e": {"Si81": 3.25, "O115": -1.39, "O116": -1.24}, "gap_eV": {"r²SCAN+rVV10": 5.84, "HSE06-D3(BJ)": 7.25}, "band_edges_from_the_vacuum_eV": {"r²SCAN+rVV10": {"highest_filled": -7.61, "lowest_empty": -1.77}, "HSE06-D3(BJ)": {"highest_filled": -8.56, "lowest_empty": -1.31}}, "dipole_e_Å": 0.15}, {"state": "the leaving gas", "is": "a molecule of H₂O", "lengths_Å": {"H120–O105": 0.96}, "stiff_vibrations_per_cm": [1632, 3779, 3883], "bonded_neighbours_Å": {"O105": "H109 0.96, H120 0.96", "H120": "O105 0.96"}, "bader_charges_e": {"O105": -1.24, "H120": 0.62}, "homo_lumo_gap_eV": {"r²SCAN+rVV10": 7.2, "HSE06-D3(BJ)": 7.95}}]}, "structures": {"about": "Positions in Å of the reacting groups and the atoms that hold them, with the vacuum along +z. The slab is periodic in its plane, so two bonded atoms may be printed a cell apart. The minima and saddles are r²SCAN+rVV10's.", "the path's start": "O57 5.22 11.05 11.69; O78 3.80 13.14 12.38; Si81 5.09 12.25 12.77; O85 6.42 13.15 12.80; O105 4.81 11.62 14.26; H109 4.67 10.67 14.30; C113 3.55 15.94 16.14; C114 4.08 14.73 15.44; O115 5.16 14.64 14.92; O116 3.20 13.68 15.47; H117 3.39 15.71 17.19; H118 2.58 16.22 15.71; H119 4.25 16.75 16.03; H120 3.65 12.91 15.06", "the saddle": "O57 5.39 11.14 11.88; O78 3.78 13.13 12.42; Si81 5.09 12.34 12.95; O85 6.42 13.27 12.81; O105 3.92 10.58 13.79; H109 4.31 9.68 13.79; C113 4.54 13.67 16.67; C114 4.08 13.00 15.41; O115 5.08 12.61 14.64; O116 2.89 12.86 15.13; H117 3.70 13.81 17.35; H118 4.98 14.63 16.41; H119 5.33 13.08 17.14; H120 3.37 10.65 14.58", "the path's end": "O57 5.30 11.14 11.75; O78 3.81 13.21 12.35; Si81 5.11 12.37 12.78; O85 6.40 13.32 12.85; O105 3.15 9.55 15.47; H109 3.69 8.98 14.91; C113 4.61 11.87 16.65; C114 4.07 12.13 15.29; O115 4.93 11.79 14.31; O116 3.00 12.66 15.07; H117 3.80 11.84 17.37; H118 5.30 12.68 16.90; H119 5.17 10.94 16.66; H120 2.29 9.60 15.02"}, "run_times": ["search for the step's paths with the learned potential PET-MAD and D3(BJ) (120 atoms): 5,515 s on 16 vCPUs (AMD EPYC).", "first guesses at the step's saddles with the learned potential PET-MAD and D3(BJ) (120 atoms): 420 s on 16 vCPUs (AMD EPYC).", "searches for saddles and their ends with a learned potential, and not DFT, 3 runs (120 atoms): 45 to 215 s each on one shared H100.", "relaxations with a learned potential, and not DFT, 2 runs (117 to 120 atoms): 19 to 70 s each on one shared H100.", "checks of the proposed structures with the learned potential PET-MAD and D3(BJ), 2 runs (120 atoms): 47 to 303 s each on 8 vCPUs (AMD EPYC, Intel Xeon).", "search for the lowest product with the learned potential PET-MAD and D3(BJ) (120 atoms): 616 s on 16 vCPUs (AMD EPYC).", "single points of a molecule or a capped cluster in HSE06-D3(BJ), ωB97M-V, r²SCAN+rVV10, in a triple-zeta basis, in PySCF, 7 runs (3 to 17 atoms): 11 to 135 s each on 8 vCPUs (AMD EPYC, Intel Xeon).", "CCSD(T) of a molecule or a capped cluster in a triple-zeta basis, with MP2 in a quadruple-zeta one, in PySCF, 3 runs (3 to 9 atoms): 7 to 42 s each on 8 vCPUs (AMD EPYC, Intel Xeon).", "CCSD(T) of a molecule or a capped cluster in a triple-zeta basis, with MP2 in a quadruple-zeta one, in PySCF, 4 runs (14 to 17 atoms): 234 to 537 s each on 16 vCPUs (AMD EPYC, Intel Xeon)."]}